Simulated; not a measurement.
{"formula": "MgInAlTe4", "space_group": "I-4", "property": "point defect", "of": {"defect": "Te vacancy"}, "method": {"name": "DD-RSH-CAM supercell at one k-point, with the atoms held where r²SCAN+rVV10 left them after a search in PBEsol, and corrected for its size", "program": "VASP 6.6.1, with our DFT code for the band gap and the permittivities, and pydefect 0.10.1 for the correction", "known_error": "Seven anion vacancies' levels were 0.2 eV from measured ones on average."}, "notes": ["Charges from +2 to 0 were calculated, in a supercell of 56 atoms whose images lie 12.4 Å apart. There, at one mean-value k-point, away from Γ, VASP relaxed seven defect structures with PBEsol, and then, with r²SCAN+rVV10, the best at each charge that the defect held. A relaxation stops, often at its first step in the second functional, once it is predicted to gain under 4 meV more in the first or 8 meV in the second, and that gain is counted. One that runs out of steps may have up to 50 meV left. The size correction (after Kumagai and Oba) uses a static permittivity of 9.2 to 10.1 by axis.", "The remaining notes are on the crystal's structure and ground state.", "The gap in r²SCAN+rVV10 is typically 20 to 30% too narrow, by our tests.", "With spin–orbit coupling a gap in r²SCAN+rVV10 is usually too narrow, so it needn't be nearer the real one than the gap without."], "caution": "Some of these results are doubtful; see the notes after them.", "values": {"host_band_gap_eV": 2.51, "stable_charges": null, "transition_levels": [{"charges": "+2/0", "above_valence_band_eV": 0.84, "below_conduction_band_eV": 1.68}]}, "structure": {"cell": {"a": 6.198, "c": 12.212}, "sites": [["Mg", "2a", 0, 0, 0], ["In", "2c", 0, 0.5, 0.25], ["Al", "2b", 0, 0, 0.5], ["Te", "8g", 0.2144, 0.2608, 0.6303]], "relaxed_in": "r²SCAN+rVV10", "starting_structure": "a calculated one, made by putting other elements into a structure from the Materials Project or the Crystallography Open Database and relaxing it with the learned potential PET-OMat"}, "ground_state": {"method": "r²SCAN+rVV10", "program": "our DFT code", "energy_above_hull_meV_per_atom": 0, "magnetic_order": "none"}, "notes_on_the_results": {"notes": ["VASP then ran DD-RSH-CAM on three of the defect's structures and on the perfect cell, with the atoms held. Those are the states that were stable in r²SCAN or might become so, and the hybrid hasn't tested any other charge. The valence-band top is the perfect cell's highest level, moved by r²SCAN's step from its k-point to the true top, and the gap of 2.5 eV is DD-RSH-CAM's by our DFT code. These values leave out spin–orbit coupling, which narrows the ground state's gap by 0.24 eV. DD-RSH-CAM's share of exact exchange falls from 100% at short range to 14% at long range, which is the inverse of the crystal's electronic permittivity, and is half way between at 0.4 Å.", "The study in r²SCAN has these doubts. A separate search, for the crystal's doping limits, found this defect lower, with a formation energy at the valence-band top of 3.87 eV at a charge of −1 and 5.73 eV at −2. So which charges are stable isn't settled, nor is any level or energy that this undercuts. The hybrid ran only on its structures, so a level beside a charge of −1 and −2 isn't settled here either.", "As the Fermi level rises through the gap, the defect's charge seems to go from +2 to 0. (+2/0) lies 0.84 eV above the valence-band top and 1.68 eV below the conduction-band bottom. It takes more than one electron at once (negative U), and there the charge +1 lies 0.56 eV higher. No negative state was found to be stable in the gap.", "Counting from the valence-band top, the study from r²SCAN+rVV10's energies, in HSE06's gap of 2.2 eV, has (+2/0) at 0.58 eV. That puts (+2/0) 1.61 eV below HSE06's conduction-band bottom.", "At a charge of +2, its nearest Al (at first 2.63 Å away) moves about 0.7 Å outwards, its nearest Mg (at first 2.80 Å away) moves about 0.7 Å outwards, and its nearest In (at first 2.81 Å away) moves about 0.75 Å outwards. At a charge of 0, its nearest Al (at first 2.63 Å away) moves about 0.35 Å inwards, its nearest Mg (at first 2.80 Å away) moves about 0.65 Å outwards, and its nearest In (at first 2.81 Å away) moves about 0.65 Å inwards.", "No run was made at a negative charge, since the search stops where PBEsol shows no level of the defect's own for more electrons, so such a state isn't ruled out."]}, "run_times": {"this_property": ["Our DFT code, r²SCAN DFPT permittivity and Born charges with their ground state (7 atoms, 75 k-points, 7×7×7 k-mesh for the density and further k-points of its own for the field's response): 62 s on 16 vCPUs (AMD EPYC).", "Our DFT code, RPA@r²SCAN dielectric matrix at one q-point with its ground state (7 atoms, 4 k-points, 979 empty bands, 150 eV screening cutoff): 88 s on 16 vCPUs (Intel Xeon).", "Our DFT code, DD-RSH-CAM single point (7 atoms, 4×4×4 k-mesh): 2.0 min on 16 vCPUs (Intel Xeon).", "Our DFT code, DD-RSH-CAM's screened stand-in single point with band energies (7 atoms, 4×4×4 k-mesh, bands at 2 k-points): 83 s on 16 vCPUs (Intel Xeon).", "Our DFT code, r²SCAN single point, 2 runs (7 atoms): 9 s (36 k-points) and 17 s (200 k-points) on 4 vCPUs (AMD EPYC).", "Our DFT code, r²SCAN single point with band energies, 2 runs (7 atoms, 36 k-points): 12 s (bands at 27 k-points) and 20 s (bands at 62 k-points) on 4 vCPUs (AMD EPYC).", "Our DFT code, HSE06 single point with band energies (7 atoms, 4×4×4 k-mesh, bands at 2 k-points): 43 s on 16 vCPUs (AMD EPYC).", "Our DFT code, r²SCAN single point with band energies (7 atoms, 75 k-points, bands at 4 k-points): 11 s on 4 vCPUs (Intel Xeon 6975P-C).", "Our DFT code, r²SCAN DFPT Γ-point phonons, permittivity and Born charges with their ground state (7 atoms, 75 k-points, 7×7×7 k-mesh for the density and further k-points of its own for the field's response): 2.9 min on 4 vCPUs (AMD EPYC).", "pydefect, finite-size charge corrections, 8 runs: 1 to 4 s each on 4 vCPUs (AMD EPYC), summing to 21 s.", "Its runs, timed or not, include those on the perfect crystal, and the semilocal search for the defect's structures."]}}